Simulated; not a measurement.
{"formula": "Nd4Zr3TiO14", "space_group": "R-3m", "property": "refractive index and optical absorption", "method": {"name": "r²SCAN by independent particles, moved to HSE06's gap, without excitons, local fields, phonons or spin–orbit coupling", "program": "our DFT code", "known_error": "We have no test with 4f electrons held in the core, and in our tests on 54 other crystals with direct gaps over 1.2 eV, it missed the refractive index measured below the gap by 3% on average."}, "notes": ["The 4f electrons of Nd are held in the core, so every transition from or to them is missing, and the real crystal can absorb light below these onsets.", "The onsets share the error of HSE06's gap. In our tests on 35 oxides of early transition metals to which it gave over 4 eV, HSE06's gap was always wider than the measured one, mostly an edge of absorption, by 1.0 eV on average.", "The remaining notes are on the crystal's structure and ground state.", "Nd is calculated as trivalent, with its 4f electrons held in the core, so their moment and levels are left out. Its PAW file is pslibrary's, regenerated with an added f projector that was set by agreement with VASP.", "The gap in r²SCAN is usually too narrow, but the 4f levels that are left out, above all Pr's and Tb's, can really lie inside a wide gap, and make the real one narrower still."], "structure": {"cell": {"a": 7.503, "c": 18.404}, "sites": [["Nd", "3a", 0, 0, 0], ["Nd", "9d", 0.5, 0, 0.5], ["Zr", "9e", 0.5, 0, 0], ["Ti", "3b", 0, 0, 0.5], ["O", "6c", 0, 0, 0.1256], ["O", "18h", 0.1311, 0.8689, 0.4446], ["O", "18h", 0.1401, 0.8599, 0.6975]], "relaxed_in": "r²SCAN", "starting_structure": "a calculated one from the Materials Project"}, "values": {"refractive_index_at_long_wavelengths": 2.05, "electronic_permittivity": 4.21, "refractive_index_at_589_nm": 2.09, "refractive_index_at_589_nm_by_polarisation": {"across c": 2.09, "along c": 2.11}, "birefringence_at_long_wavelengths": 0.02, "birefringence_at_589_nm": 0.022, "abbe_number": 36, "onset_of_direct_absorption_at_1_per_μm_eV": 5.05, "onset_above_band_gap_eV": 0.14, "onset_of_direct_absorption_at_10_per_μm_eV": 5.2, "direct_absorption_at_589_nm_per_μm": 0, "efficiency_of_an_ideal_solar_cell_0.5_μm_thick_by_direct_absorption_percent": 0.0}, "ground_state": {"method": "r²SCAN", "program": "our DFT code", "energy_above_hull_meV_per_atom": 14, "magnetic_order_without_4f_moments": "none"}, "notes_on_the_results": {"notes": ["Every transition is moved up by 1.28 eV, which makes the least direct gap 4.90 eV, as in HSE06. That is also its band gap.", "The transition across r²SCAN's least direct gap, at Γ, is weak: its Kane energy 2|p|²/m is 0.33 eV, as a mean over polarisations (0.00 across c and 0.99 along c). The first transition at that point whose mean Kane energy is 1 eV or more lies 0.33 eV higher.", "Some polarisation reaches 1 per μm at 4.95 eV, and at 5.13 eV all of them do, a spread of 0.18 eV. By axis, it is first reached at 5.13 eV across c and 4.95 eV along c.", "Up to 12 eV, the mean ε₂, smoothed by 0.1 eV, has peaks of 2.4 at 6.0 eV, 6.0 at 7.8 eV and 6.7 at 9.8 eV."]}, "run_times": {"this_property": ["Our DFT code, HSE06 single point with band energies (22 atoms, 16 k-points, bands at 4 k-points): 47 s on 16 vCPUs (AMD EPYC 9R45).", "Our DFT code, r²SCAN single point with independent-particle optics (22 atoms, 4×4×4 k-mesh, 193 bands, k·p interpolation between the k-points): 2.1 min on 4 vCPUs (Intel Xeon).", "Our DFT code, r²SCAN single point with independent-particle optics (22 atoms, 4×4×4 k-mesh, 1 k-point for the optics, 78 empty bands): 41 s on 4 vCPUs (Intel Xeon).", "Together these used 24 vCPU-minutes."]}}